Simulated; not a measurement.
{"formula": "V4Mn3Ga", "space_group": "Pmmm", "property": "magnetic ground state among collinear orders", "method": {"name": "r²SCAN", "program": "dft", "known_error": "On metals of V to Ni other than oxides and halides in our tests, it told rightly whether a magnet has a net moment or is an antiferromagnet in 82 of 96, made strong magnets' net moments 14% too large on average, and gave moments to 13 of 22 that have no magnetic order. Its competing phases and elements may have used any of our builds. Put on one zero, their energies agreed within 0.13 meV per atom in nine of ten, but about one magnetic run in fifty ended in another state."}, "notes": ["The moments are spins alone, and a site's is that within a sphere whose radius is about 0.4 of its atom's shortest bond.", "A label such as V1 counts that element's sites, in the structure's order.", "The polarisation is averaged over about 0.1 eV.", "Moments that are too large can reverse the polarisation's sign, as they do in iron.", "In our tests r²SCAN made most magnetic metals' net moments too large, a few by over half. A weak moment can be several times too large, and even a large one may not be real.", "r²SCAN's large moments on V made several metals' volumes over 5% too large in our tests."], "caution": "Some of these results are doubtful; see the notes after them.", "values": {"magnetic_order": "ferrimagnetic", "kind_of_order_is_decided_in_this_method": true, "net_moment_μB_per_formula_unit": 1.05, "magnetisation_T": 0.11, "site_moments_μB": {"V1": 2.08, "V2": 1.86, "V3": 1.98, "Mn1": -2.73, "Mn2": -2.87}, "spin_polarisation_at_fermi_level_percent": 28, "list_of_orders": [{"order": "the ground state's order (spins opposed in all of the Mn1–V3 pairs at 2.57 Å, all of the Mn1–V1 pairs at 2.61 Å, none of the V2–V3 pairs at 3.04 Å and none of the V2–V2 pairs at 3.04 Å)", "energy_meV_per_magnetic_atom": 0}, {"order": "spins opposed in all of the Mn1–V3 pairs at 2.57 Å, half of the Mn1–V1 pairs at 2.61 Å, half of the V2–V3 pairs at 3.04 Å and none of the V2–V2 pairs at 3.04 Å (1.4 to 1.8 μB on V)", "energy_meV_per_magnetic_atom": 205}, {"order": "spins opposed in all of the V2–V3 pairs at 3.04 Å and all of the V2–V2 pairs at 3.04 Å (0.2 to 1.0 μB on only 3/4 of the V and no moment on Mn)", "energy_meV_per_magnetic_atom": 265}]}, "structure": {"cell": {"a": 3.042, "b": 4.253, "c": 8.48}, "sites": [["V", "1a", 0, 0, 0], ["V", "1c", 0, 0, 0.5], ["V", "2r", 0, 0.5, 0.2438], ["Mn", "1f", 0.5, 0.5, 0], ["Mn", "2s", 0.5, 0, 0.2502], ["Ga", "1h", 0.5, 0.5, 0.5]], "relaxed_in": "r²SCAN", "starting_structure": "a calculated one from the Alexandria database"}, "ground_state": {"method": "r²SCAN", "program": "dft", "energy_above_hull_meV_per_atom": 60}, "notes_on_the_results": {"notes": ["By their coarse meshes of k-points, the list's energies can be several meV off.", "Spins are opposed in all of the Mn1–V3 pairs at 2.57 Å and in all of the Mn2–V2 pairs at 2.61 Å.", "This is the lowest state found from 57 collinear starts. The list's distances and energies, per V or Mn atom, are from rougher runs with fewer k-points, on the structure relaxed from parallel spins. Some spins of a parallel start turned over by themselves, so there is no relaxed parallel state to compare with. The list leaves out further states, from +273 up."]}}